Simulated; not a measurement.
{"formula": "CaNiC2", "space_group": "Amm2", "property": "relaxed structure and formation energy", "method": {"name": "r²SCAN", "program": "dft", "known_error": "On alloys and other crystals with few anions or none in our tests, it missed measured formation enthalpies by 0.05 eV per atom and volumes by 1.5% on average. Its competing phases and elements may have used any of our builds. Put on one zero, their energies agreed within 0.13 meV per atom in nine of ten, but about one magnetic run in fifty ended in another state."}, "notes": ["A learned potential took the relaxation's first steps, and DFT finished it. No distortion of lower symmetry was looked for, except any that an order of spins or orbitals brings, so the crystal may be unstable against one.", "The hull is built from a list of measured and predicted phases of these elements, in the same method. Most of those were relaxed by a learned potential and then loosely by DFT, which in a few left the potential's cell as it was.", "In our tests the cohesive energies of 22 transition metals missed by 0.4 eV per atom on average, and a compound carries its elements' errors in proportion.", "The formation energy is relative to fcc Ca, ferromagnetic fcc Ni and graphite."], "caution": "Some of these results are doubtful; see the notes after them.", "values": {"formation_energy_eV_per_atom": -0.259, "energy_above_hull_meV_per_atom": 14, "cohesive_energy_eV_per_atom": 5.75, "band_gap_eV": 0.0, "states_at_fermi_level_per_eV_per_atom": 0.09, "unenhanced_sommerfeld_coefficient_mJ_per_K2_per_mol_of_atoms": 0.21, "density_g_per_cm3": 4.1, "volume_Å3_per_atom": 12.45, "magnetic_order": "none", "dimensions_of_bonding": 3, "is_polar": true, "nearest_neighbours_Å": {"C–C": 1.33, "Ni–C": 1.96, "Ca–C": 2.69}, "neighbours": {"Ca": "8 C (4 at 2.69 and 4 at 2.70 Å)", "Ni": "4 C (2 at 1.96 and 2 at 1.97 Å) [NiC₄, flat, with angles of 39, 106, 109 and 145°]", "C": "1 C at 1.33 Å, 2 Ni at 1.96 and 1.97 Å and 4 Ca (2 at 2.69 and 2 at 2.70 Å)"}, "shortest_distances_of_other_pairs_Å": {"Ca–Ni": 2.93, "Ca–Ca": 3.67, "Ni–Ni": 3.67}, "lowest_mixture_of_other_formulas": [{"formula": "Ca4Ni3C5", "space_group": "C2/m", "share_of_atoms": 0.643, "formation_energy_eV_per_atom": -0.264, "structure_is_from": "the Materials Project"}, {"formula": "Ca2Ni5C3", "space_group": "P4/mbm", "share_of_atoms": 0.179, "formation_energy_eV_per_atom": -0.18, "structure_is_by_analogy": true}, {"formula": "C", "share_of_atoms": 0.179}], "energy_above_that_mixture_meV_per_atom": -57}, "structure": {"cell": {"a": 3.673, "b": 4.517, "c": 6.001}, "sites": [["Ca", "2a", 0, 0, 0], ["Ni", "2b", 0.5, 0, 0.3803], ["C", "4e", 0.5, 0.147, 0.6899]], "relaxed_in": "r²SCAN", "before_relaxation": {"source": "a calculated one from the Open Quantum Materials Database", "space_group": "Amm2", "cell": {"a": 3.696, "b": 4.56, "c": 6.038}, "sites": [["Ca", "2a", 0, 0, 0], ["Ni", "2b", 0.5, 0, 0.3777], ["C", "4e", 0.5, 0.1462, 0.6908]]}}, "notes_on_the_results": {"notes": ["The states at the Fermi level are averaged over about 0.1 eV. Its bands overlap so little that this average may be what gives it most of them, so they and the Sommerfeld coefficient are only rough.", "Through its 8 C, Ca shares faces with 2 Ca, edges with 4 Ca and 8 Ni, and corners with 8 Ca. Through its 4 C, Ni shares edges with 8 Ca, and corners with 4 Ni (Ni–C–Ni 145°).", "The crystal lies 14 meV per atom above another structure of this formula, one from our own calculations in space group Cc. That structure has a formation energy of −0.273 eV per atom and 12.5 Å³ per atom, and is listed with 8 atoms in its primitive cell. On its own mesh of k-points, that structure's gap is 0.4 eV in r²SCAN (a full calculation, which looks between those k-points, may find it up to 1 eV narrower, or closed).", "The relaxed crystal is itself among the listed phases, one from OQMD.", "No lower state came from starting with parallel spins.", "Any gap is under 0.05 eV, as the valence and conduction bands touch or nearly do.", "Its bands, in r²SCAN, touch or overlap only slightly, and that functional can close a real gap."]}, "run_times": {"relaxation_and_ground_state": ["The learned potential PET-OMat, first guess at the structure, which DFT may not use (4 atoms): 12 s on 4 vCPUs (AMD EPYC).", "r²SCAN single point, 4 runs (4 atoms): from 9 s (640 k-points, light settings) to 14 s (640 k-points, spin-polarised, light settings) on 4 vCPUs (AMD EPYC), summing to 46 s.", "r²SCAN relaxation (4 atoms, 800 k-points, 5 steps): 26 s on 4 vCPUs (AMD EPYC).", "r²SCAN relaxation (4 atoms, 4,050 k-points, 4 steps): 17 s on 16 vCPUs (AMD EPYC).", "r²SCAN single point with band energies, 2 runs (4 atoms, 972 k-points): 17 s (bands at 35 k-points) and 31 s (bands at 664 k-points) on 4 vCPUs (AMD EPYC).", "r²SCAN single point with band energies (4 atoms, 972 k-points, bands at 2,185 k-points): 14 s on 16 vCPUs (AMD EPYC).", "Together these used 17 vCPU-minutes."]}}